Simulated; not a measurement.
{"formula": "YPtGe", "space_group": "P-6m2", "property": "Bader charges", "method": {"name": "r²SCAN, with Bader's analysis of the density", "program": "our DFT code", "known_error": "In our tests on over 100 crystals, our DFT code's and VASP's mean charges of an element differed by 0.01 e in the median, and by about 0.3 e at most, in perchlorates, where our DFT code's match a calculation with all the electrons."}, "notes": ["A Bader charge is not an oxidation state: in a salt it's usually smaller, and in an alloy it also counts how the atoms share the space.", "Our own script averages the atoms' charges, and gives any maximum of the density on a bond between two like atoms of a non-metal or metalloid to those atoms.", "Electrons between the atoms, as in an electride, count as an atom's unless the density has a maximum there.", "The values leave out spin–orbit coupling."], "caution": "The crystal's structure or ground state is in some doubt; see the notes after the results.", "structure": {"cell": {"a": 4.364, "c": 3.615}, "sites": [["Y", "1a", 0, 0, 0], ["Pt", "1d", "1/3", "2/3", 0.5], ["Ge", "1f", "2/3", "1/3", 0.5]], "relaxed_in": "r²SCAN", "starting_structure": "a calculated one from the Materials Project"}, "values": {"mean_charges_e": {"Y": 1.81, "Pt": -1.43, "Ge": -0.38}, "mean_basin_volumes_Å3": {"Y": 14.6, "Pt": 25.3, "Ge": 19.7}}, "ground_state": {"method": "r²SCAN", "program": "our DFT code", "energy_above_hull_meV_per_atom": 49, "magnetic_order": "none"}, "notes_on_the_results": {"notes": ["The remaining notes are on the crystal's structure and ground state.", "The crystal lies 49 meV per atom above another structure of this formula, one built by analogy with a form of SmPtGe, in space group Pmmn.", "Another structure of this formula, one from the Materials Project in space group Pnma, lies 45 meV per atom below the crystal."]}, "run_times": {"this_property": ["Our DFT code, r²SCAN single point with Bader charges (3 atoms, 4,050 k-points): 29 s on 4 vCPUs (Intel Xeon)."]}}